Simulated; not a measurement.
{"formula": "RbLiGa2Br8", "space_group": "R-3", "property": "band gap", "method": {"name": "HSE06, without phonons or spin–orbit coupling, but for the values that name the coupling", "program": "dft"}, "notes": ["The change that spin–orbit coupling makes to the gap is from HSE06 made self-consistent with it."], "values": {"band_gap_eV": 4.79, "gap_type": "direct", "valence_top_at": "Γ", "conduction_bottom_at": "Γ", "least_direct_gap_eV": 4.79, "band_gap_with_spin_orbit_eV": 4.62, "least_direct_gap_with_spin_orbit_eV": 4.62}, "structure": {"cell": {"a": 6.618, "c": 28.29}, "sites": [["Rb", "3a", 0, 0, 0], ["Li", "3b", 0, 0, 0.5], ["Ga", "6c", 0, 0, 0.2484], ["Br", "6c", 0, 0, 0.3309], ["Br", "18f", -0.0079, 0.3337, 0.2236]], "relaxed_in": "r²SCAN+rVV10", "starting_structure": "a calculated one from the Alexandria database"}, "ground_state": {"method": "r²SCAN+rVV10", "program": "dft", "energy_above_hull_meV_per_atom": 1, "band_gap_eV": 4.07, "magnetic_order": "none"}, "notes_on_the_results": {"on_the_method": {"known_error": "In our tests on ten ionic halides to which it gave 4 to 6 eV, HSE06 was 1.1 to 2.6 eV narrower than the measured band gap."}}, "run_times": {"this_property": ["HSE06 single point with band energies (12 atoms, 25 k-points, bands at 6 k-points): 35 s on 16 vCPUs (Intel Xeon).", "r²SCAN+SOC single point with band energies (12 atoms, 25 k-points, with a search for the band edges over many further k-points): 12 s on 16 vCPUs (Intel Xeon).", "HSE06+SOC single point (12 atoms, 25 k-points): 79 s on 16 vCPUs (Intel Xeon).", "r²SCAN single point, 2 runs (12 atoms): 7 s (32 k-points) and 11 s (108 k-points) on 4 vCPUs (Intel Xeon).", "r²SCAN single point with band energies (12 atoms, 32 k-points, bands at 50 k-points): 5 s on 16 vCPUs (AMD EPYC).", "r²SCAN single point with band energies (12 atoms, 32 k-points, bands at 3 k-points): 6 s on 4 vCPUs (Intel Xeon).", "Together these used 37 vCPU-minutes."]}}